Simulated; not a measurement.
{"formula": "Fr2NaLuI6", "space_group": "Fm-3m", "property": "electric field gradients and quadrupole couplings", "method": {"name": "r²SCAN+rVV10", "program": "dft", "known_error": "In our tests on 74 crystals, 83 quadrupole couplings of various elements lay typically 10% from the measured ones, and within 25% four times in five, though small ones can be far off."}, "notes": ["The gradients are for atoms at rest. Vzz is the tensor's principal value of largest size. A coupling is the size of eQVzz/h, for the isotope's tabulated quadrupole moment Q (Stone, IAEA, INDC(NDS)-0833, 2021).", "Spin–orbit coupling is left out, which can move the gradients at and beside Lu and I. In our tests it moved some heavy elements' by next to nothing, and Bi's in Bi₂Se₃ by over half.", "The remaining notes are on the crystal's structure and ground state.", "Nearly all the compounds of Fr from which the hull is built are copies of like elements' compounds, so a missing competing phase is likelier than usual.", "The gap of a halide in r²SCAN+rVV10 is typically 25 to 35% too narrow, by our tests.", "With spin–orbit coupling a gap in r²SCAN+rVV10 is usually too narrow, so it needn't be nearer the real one than the gap without."], "structure": {"cell": {"a": 12.049}, "sites": [["Fr", "8c", 0.25, 0.25, 0.25], ["Na", "4a", 0, 0, 0], ["Lu", "4b", 0.5, 0.5, 0.5], ["I", "24e", 0.2554, 0, 0]], "relaxed_in": "r²SCAN+rVV10", "starting_structure": "a guess, made by putting other elements into another crystal's structure, with its cell estimated from like compounds, by learned potentials and a fit to DFT's volumes"}, "values": {"sites": {"Fr": {"Vzz_1e21_V_per_m2": 0.0}, "Na": {"Vzz_1e21_V_per_m2": 0.0}, "Lu": {"Vzz_1e21_V_per_m2": 0.0}, "I": {"Vzz_1e21_V_per_m2": 16.8, "asymmetry": 0.0, "Vzz_axis": "along ⟨100⟩ (along its bonds to Lu and Na)", "isotope": "127I", "quadrupole_coupling_size_MHz": 280, "highest_NQR_line_MHz": 83.9}}}, "ground_state": {"method": "r²SCAN+rVV10", "program": "dft", "energy_above_hull_meV_per_atom": 4, "magnetic_order": "none"}, "notes_on_the_results": {"notes": ["Among the atoms of I, Vzz lies along 3 different directions.", "By Löwdin's projections, I's p orbital along the axis of Vzz holds 1.75 electrons, and the two across it 1.88 each on average. These counts move charge from anions to cations, so they compare only between sites with like neighbours, and to about 0.03 electron. In our tests an imbalance of under 0.2 electron followed the gradient poorly."]}, "run_times": {"this_property": ["r²SCAN+rVV10 single point with electric field gradients (10 atoms, 5×5×5 k-mesh): 37 s on 4 vCPUs (Intel Xeon).", "r²SCAN+rVV10 single point (10 atoms, 5×5×5 k-mesh): 64 s on 4 vCPUs (Intel Xeon).", "Together these used 6.7 vCPU-minutes."]}}